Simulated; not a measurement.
{"formula": "BiAsO4", "space_group": "P2_1/c", "property": "point defect", "of": {"defect": "N on O's site", "site": ["O", "4e", 0.3599, 0.6018, 0.0267]}, "method": {"name": "r²SCAN supercell at one k-point, searched from several starting structures in PBEsol, corrected for its size, and set against HSE06's band edges", "program": "VASP 6.6.1, with our DFT code for the band edges and the permittivity, and pydefect 0.10.1 for the correction", "known_error": "Twenty-four acceptors' levels were 0.26 eV from measured ones on average, and mostly too deep; formation energies were 0.5 eV off for Schottky and Frenkel pairs, nearly all in halides, and a like calculation of neutral oxygen vacancies was 0.8 eV off."}, "notes": ["N₂ and O₂ are taken as no richer than at 1000 K and 1 bar, and all else is at 0 K.", "Each charge's spin was chosen at a k-point that splits degenerate levels, and in PBEsol unless another came close there, so a higher one may be the true one. Only the nearest neighbours are listed, so longer bonds may be left out. In such a compound of Bi, HSE06's gap may be too wide as well as too narrow, and the levels' depths err with it. The edges' error also passes into the formation energies of charged states, and of those with a shallow or localised carrier.", "The remaining notes are on the crystal's structure and ground state.", "With spin–orbit coupling a gap in r²SCAN is usually too narrow, so it needn't be nearer the real one than the gap without."], "caution": "Some of these results are doubtful; see the notes after them.", "structure": {"cell": {"a": 6.744, "b": 7.206, "c": 8.301, "beta": 126.66}, "sites": [["Bi", "4e", 0.1971, 0.1323, 0.2824], ["As", "4e", 0.3137, 0.6636, 0.202], ["O", "4e", 0.1347, 0.6433, 0.6124], ["O", "4e", 0.1629, 0.5035, 0.2372], ["O", "4e", 0.3599, 0.6018, 0.0267], ["O", "4e", 0.3878, 0.2076, 0.1084]], "relaxed_in": "r²SCAN", "starting_structure": "a measured one from the Crystallography Open Database"}, "values": {"host_band_gap_eV": 4.82, "stable_charges": [1, 0, -1], "transition_levels": [{"charges": "+1/0", "above_valence_band_eV": 1.01, "below_conduction_band_eV": 3.81}, {"charges": "0/-1", "above_valence_band_eV": 1.58, "below_conduction_band_eV": 3.24}], "formation_energy_with_fermi_level_at_valence_band_top_eV": {"+1": 2.7, "0": 3.71, "-1": 5.28}, "formation_energy_with_fermi_level_in_mid_gap_eV": 2.87, "growth_for_these_energies": {"favours_the_defect": "most", "chemical_potentials_from_elements_at_0_K_eV": {"N": -1.03, "O": -1.86}, "in_equilibrium_with": ["N₂ gas at 1000 K and 1 bar", "solid BiAsO₃ (structure by analogy)"]}, "unpaired_electrons": {"+1": 2, "0": 1, "-1": 0}, "capture_of_a_carrier": {"charge_before": 0, "captures": "electron", "zero_phonon_line_eV": 3.24, "relaxation_energy_eV": 1.34, "mean_phonon_energy_meV": 48, "huang_rhys_factor": 28.1, "classical_barrier_to_nonradiative_capture_eV": 0.68, "emission_peak_if_radiative_eV": 1.91, "emission_width_at_300_K_eV": 0.7}}, "ground_state": {"method": "r²SCAN", "program": "our DFT code", "energy_above_hull_meV_per_atom": 0, "magnetic_order": "none"}, "notes_on_the_results": {"notes": ["Charges from +1 to −1 were calculated, in a supercell of 72 atoms whose images lie 9.9 Å apart. There, at one mean-value k-point, away from Γ, VASP relaxed 13 defect structures with PBEsol, and then, with r²SCAN, the best at each charge that the defect held. A relaxation stops, often at its first step in the second functional, once it is predicted to gain under 4 meV more in the first or 8 meV in the second, and that gain is counted. One that runs out of steps may have up to 50 meV left. The size correction (after Kumagai and Oba) uses a static permittivity of 23 to 73 by axis. Of three sites it is on the one that is lowest at a charge of −1, by 0.06 and 0.16 eV in PBEsol. Its other charges were started only there, and on another site its levels may differ. Of the four sites that O has, only three were calculated.", "Aligned by the mean electrostatic potential, HSE06's valence-band top lies 0.63 eV below r²SCAN's, and its conduction-band bottom 0.27 eV above r²SCAN's, whose gap is 3.92 eV with the supercell's settings. These values leave out spin–orbit coupling, which narrows the ground state's gap by 0.48 eV. Unless it is said below, a deep level stays put while those edges move, so its depth changes by that edge's shift.", "At a charge of −1, it has 1 As at 1.74 Å and 2 Bi at 2.23 to 2.27 Å, where O had 1 As at 1.72 Å and 2 Bi at 2.35 to 2.41 Å. At a charge of 0, with one unpaired electron and 73% of the atoms' spin on one N, it has 1 As at 1.81 Å and 2 Bi at 2.35 to 2.38 Å, where O had 1 As at 1.72 Å and 2 Bi at 2.35 to 2.41 Å. At a charge of +1, with two unpaired electrons and 71% of the atoms' spin on one N, it has 1 As at 1.84 Å and 1 Bi at 2.51 Å, where O had 1 As at 1.72 Å and 1 Bi at 2.35 Å.", "At a charge of 0 the defect can capture an electron from the conduction-band bottom, which frees 3.24 eV. The atoms then move, by 4.3 amu^½ Å in mass-weighted distance, and give 1.34 eV to phonons, so the emission peaks at 1.91 eV. Of that relaxation, 0.39 eV is the correction for the cell's size, mostly for the ions' polarisation beyond it. The motion and its forces are only those within the cell. By the forces that set off that motion, the phonons' mean energy is 48 meV, and so the Huang–Rhys factor is 28. That makes the band 0.59 eV wide at half its height in the cold, and 0.70 eV at 300 K. The two states' parabolas cross 0.68 eV up, which is the classical barrier to capture without light. Any error in HSE06's gap passes into these energies. Stiff modes rule the phonons' mean energy, so the Huang–Rhys factor is a lower bound. The electron is taken from its band's edge, though by this method it first traps itself in this crystal, by 0.97 eV, which would lower the zero-phonon line by as much. In our tests in GaN, this method's emission peaks were 0.15 to 0.9 eV too low.", "Another form of this crystal is 1 meV per atom lower, so this one may be unstable to a distortion that this supercell can't hold.", "The remaining notes are on the crystal's structure and ground state.", "Without spin–orbit coupling, a wide gap in r²SCAN of an oxide of Bi is typically within about 10% of the measured edge of absorption."]}, "run_times": {"this_property": ["Our DFT code, r²SCAN single point (24 atoms, 36 k-points): 14 s on 4 vCPUs (AMD EPYC).", "Our DFT code, HSE06 single point with band energies (24 atoms, 20 k-points, bands at 5 k-points): 2.2 min on 16 vCPUs (AMD EPYC).", "Our DFT code, r²SCAN single point with band energies (24 atoms, 60 k-points, bands at 4 k-points): 23 s on 4 vCPUs (AMD EPYC).", "Our DFT code, r²SCAN DFPT Γ-point phonons, permittivity and Born charges with their ground state (24 atoms, 36 k-points, further k-points of its own for the field's response): 76 s on 16 vCPUs (AMD EPYC).", "pydefect, finite-size charge corrections, 14 runs: 2 to 3 s each on 4 vCPUs (AMD EPYC), summing to 35 s.", "Its runs, timed or not, include those on the perfect crystal, and any on an element, but not those behind its hull of competing phases."]}}